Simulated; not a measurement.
{"formula": "Ba2PdIn7", "space_group": "P-4m2", "property": "Bader charges", "method": {"name": "r²SCAN, with Bader's analysis of the density", "program": "our DFT code", "known_error": "In our tests on over 100 crystals, our DFT code's and VASP's mean charges of an element differed by 0.01 e in the median, and by about 0.3 e at most, in perchlorates, where our DFT code's match a calculation with all the electrons."}, "notes": ["Sites are numbered by element in the order of the structure's list, and are given only where an element's atoms differ by 0.05 e or more.", "A Bader charge is not an oxidation state: in a salt it's usually smaller, and in an alloy it also counts how the atoms share the space.", "Our own script averages the atoms' charges, and gives any maximum of the density on a bond between two like atoms of a non-metal or metalloid to those atoms.", "Electrons between the atoms, as in an electride, count as an atom's unless the density has a maximum there."], "structure": {"cell": {"a": 4.908, "c": 11.923}, "sites": [["Ba", "2g", 0, 0.5, 0.2409], ["Pd", "1a", 0, 0, 0], ["In", "1b", 0.5, 0.5, 0], ["In", "1c", 0.5, 0.5, 0.5], ["In", "1d", 0, 0, 0.5], ["In", "2g", 0, 0.5, 0.6415], ["In", "2g", 0, 0.5, 0.8832]], "relaxed_in": "r²SCAN", "starting_structure": "a calculated one from the Alexandria database"}, "values": {"mean_charges_e": {"Ba": 1.27, "Pd": -0.79, "In": -0.25}, "charges_of_unlike_sites_e": {"In1": -0.17, "In2": -0.22, "In3": -0.21, "In4": -0.41, "In5": -0.15}, "mean_basin_volumes_Å3": {"Ba": 29.5, "Pd": 27.0, "In": 28.7}}, "ground_state": {"method": "r²SCAN", "program": "our DFT code", "energy_above_hull_meV_per_atom": 50, "magnetic_order": "none"}, "run_times": {"this_property": ["Our DFT code, r²SCAN single point with Bader charges (10 atoms, 294 k-points): 31 s on 4 vCPUs (AMD EPYC)."]}}